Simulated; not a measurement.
{"formula": "TiVF6", "space_group": "Fm-3m", "property": "band gap", "method": {"name": "HSE06, without phonons or spin–orbit coupling", "program": "dft", "known_error": "In our tests on 44 magnetic insulators of 3d metals, HSE06 missed the measured gap, mostly an edge of absorption, by 0.7 eV on average, and was usually too wide."}, "notes": ["The least direct gap is taken within one spin.", "HSE06 can hold up moments and open a false gap in a compound that is really a metal, as many with one d electron or a mixed valence are.", "The remaining notes are on the crystal's structure and ground state.", "r²SCAN+U can choose the wrong magnetic order, or give one to a crystal that really has none."], "caution": "The crystal's structure or ground state is in some doubt; see the notes after the results.", "structure": {"cell": {"a": 7.827}, "sites": [["Ti", "4a", 0, 0, 0], ["V", "4b", 0.5, 0.5, 0.5], ["F", "24e", 0.2411, 0, 0]], "relaxed_in": "r²SCAN+U (U = 1.4 eV on Ti and 1 eV on V)", "starting_structure": "a guess, made by putting other elements into another crystal's structure, and relaxing or resizing it with learned potentials"}, "values": {"band_gap_eV": 1.36, "gap_type": "indirect", "valence_top_at": "X", "conduction_bottom_at": "L", "least_direct_gap_eV": 1.42, "least_direct_gap_at": "L", "sizes_of_the_largest_moments_within_atomic_spheres_μB": {"V": 2.15, "Ti": 0.14}}, "ground_state": {"method": "r²SCAN+U", "program": "dft", "energy_above_hull_meV_per_atom": 0, "band_gap_eV": 0.74, "magnetic_order": "ferromagnetic", "kind_of_order_is_decided_in_this_method": false}, "notes_on_the_results": {"notes": ["Both edges belong to the majority spin.", "The remaining notes are on the crystal's structure and ground state.", "The magnetic order is undecided, since the lowest states are too close to rank with confidence."]}, "run_times": {"this_property": ["HSE06 single point (8 atoms, 4×4×4 k-mesh, spin-polarised): 11 s on 16 vCPUs (AMD EPYC)."]}}